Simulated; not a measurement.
{"formula": "SnGeO3", "space_group": "R-3", "property": "Seebeck coefficient against doping and temperature", "of": {"carriers": "holes"}, "method": {"name": "Boltzmann equation at a constant relaxation time, on HSE06's bands with spin–orbit coupling, as our own script fitted them to its levels and r²SCAN's", "program": "The DFT code and BoltzTraP2 26.3.1"}, "notes": ["BoltzTraP2 interpolated the bands from 281 k-points that symmetry leaves distinct, and misses further points near the edges by about 1 meV.", "Each mass is that of one parabolic band with as many holes and the same conductivity or Seebeck coefficient.", "The values without an axis are for grains of all orientations side by side.", "While one sign of carrier conducts, the coefficient depends on how the relaxation time changes with energy, and not on its length. The second set of values has scattering in proportion to the density of states, which in doped crystals missed measurements by more, nearly always falling short, and sometimes had the wrong sign.", "The highest power factor is sought among the dopings of 10¹⁷ to 10²¹ per cm³ that give the coefficient the carriers' own sign, and leave the Fermi level within 0.5 eV of the gap.", "Doping only moves the Fermi level in the static crystal's bands, which is crude at 10²¹ per cm³. Phonon drag and polarons are left out, and whether the crystal can be so doped or so heated isn't calculated.", "The remaining notes are on the crystal's structure and ground state.", "The gap in r²SCAN+rVV10 is typically 20 to 30% too narrow, by our tests."], "caution": "Some of these results are doubtful; see the notes after them.", "structure": {"cell": {"a": 4.924, "c": 20.861}, "sites": [["Sn", "6c", 0, 0, 0.1055], ["Ge", "6c", 0, 0, 0.3332], ["O", "18f", 0.0005, 0.3638, 0.0499]], "relaxed_in": "r²SCAN+rVV10", "starting_structure": "a calculated one from the Open Quantum Materials Database"}, "values": {"net_doping_per_cm3": [1e+18, 1e+19, 1e+20, 1e+21], "seebeck_coefficient_microvolt_per_K": {"300 K": [404, 214, 70, null], "600 K": [496, 301, 127, null], "900 K": [552, 356, 173, null]}, "seebeck_coefficient_with_scattering_by_density_of_states_microvolt_per_K": {"300 K": [353, 168, 42, null], "600 K": [443, 249, 83, null], "900 K": [494, 298, 118, null]}, "seebeck_coefficient_by_axis_microvolt_per_K": {"a": {"300 K": [405, 215, 71, null], "600 K": [498, 302, 129, null], "900 K": [554, 358, 175, null]}, "c": {"300 K": [403, 213, 69, null], "600 K": [494, 299, 126, null], "900 K": [550, 353, 170, null]}}, "conductivity_over_relaxation_time_1e18_per_ohm_m_s": {"300 K": [0.056, 0.56, 5.2, null], "600 K": [0.053, 0.53, 5.0, null], "900 K": [0.05, 0.5, 4.8, null]}, "conductivity_over_relaxation_time_by_axis_1e18_per_ohm_m_s": {"a": {"300 K": [0.045, 0.45, 4.2, null], "600 K": [0.043, 0.43, 4.1, null], "900 K": [0.041, 0.41, 3.9, null]}, "c": {"300 K": [0.078, 0.77, 7.1, null], "600 K": [0.073, 0.73, 6.8, null], "900 K": [0.068, 0.68, 6.4, null]}}, "fermi_level_below_the_valence_band_top_eV": {"300 K": [-0.06, 0.01, 0.15, null], "600 K": [-0.17, -0.04, 0.13, null], "900 K": [-0.3, -0.12, 0.1, null]}, "conductivity_mass_in_electron_masses": {"300 K": [0.5, 0.5, 0.54, null], "600 K": [0.53, 0.53, 0.56, null], "900 K": [0.56, 0.56, 0.59, null]}, "seebeck_mass_in_electron_masses": {"300 K": [0.5, 0.5, 0.52, null], "600 K": [0.51, 0.51, 0.52, null], "900 K": [0.53, 0.53, 0.54, null]}, "highest_power_factor_over_relaxation_time_1e10_W_per_m_K2_s": {"300 K": 3.0, "600 K": 8.1, "900 K": 15}, "doping_at_that_power_factor_per_cm3": {"300 K": 3e+19, "600 K": 9e+19, "900 K": 2e+20}, "seebeck_coefficient_at_that_power_factor_microvolt_per_K": {"300 K": 131, "600 K": 135, "900 K": 130}, "gap_of_these_bands_eV": 2.8}, "ground_state": {"method": "r²SCAN+rVV10", "program": "dft", "energy_above_hull_meV_per_atom": 22, "magnetic_order": "none"}, "notes_on_the_results": {"notes": ["The bands are r²SCAN's, corrected by a fit to HSE06's own levels at 44 k-points. Near the edges the fit misses a point that is left out of it by about 1 meV, on average.", "The bands have a gap of 2.80 eV, against a gap of 2.32 eV in r²SCAN with spin–orbit coupling.", "Within 0.3 eV of their top, the valence bands have maxima at Γ (one valley).", "A null Seebeck coefficient at one doping is where the Fermi level would lie over 0.5 eV beyond the gap, which wasn't calculated.", "The remaining notes are on the crystal's structure and ground state.", "Only estimates put some other structures of this formula higher, so one may still be lower. They rest partly on a stored DFT result in the DFT code's r²SCAN, shifted by a fit to the scale of the DFT code's r²SCAN+rVV10, and partly on structures that a learned potential relaxed, and DFT didn't."], "on_the_method": {"known_error": "In our only tests with gaps over 1 eV in r²SCAN, on three oxides and TiCoSb, whose gaps reach 2.2 eV, it fell short of all 14 measured coefficients, typically by a third."}}, "run_times": {"this_property": ["r²SCAN single point (10 atoms, 81 k-points): 12 s on 4 vCPUs (AMD EPYC 7R43).", "r²SCAN single point (10 atoms, 320 k-points): 3 s on one H100 GPU.", "r²SCAN single point with band energies, 3 runs (10 atoms, 81 k-points): from 7 s (bands at 41 k-points) to 18 s (bands at 69 k-points) on 4 vCPUs, summing to 34 s.", "r²SCAN+SOC single point with band energies, 5 runs (10 atoms, 81 k-points): from 6 s (bands at 8 k-points) to 16 s (bands at 93 k-points) on 16 vCPUs (AMD EPYC), summing to 60 s.", "Gaussian-process model of a hybrid's correction to the bands, 3 runs: 1 s each on 4 vCPUs (Intel Xeon), summing to 3 s.", "HSE06+SOC single point with band energies, 2 runs (10 atoms, 32 k-points, light settings): 64 s (bands at 16 k-points) and 88 s (bands at 20 k-points) on 16 vCPUs (AMD EPYC).", "BoltzTraP2, band interpolation and Boltzmann transport (10 atoms, 3 bands, 281 irreducible k-points): 5 s on 4 vCPUs (Intel Xeon).", "BoltzTraP2, band interpolation and search for valleys (10 atoms, 3 bands, 281 irreducible k-points): 3 s on 4 vCPUs (Intel Xeon).", "Together these used 60 vCPU-minutes and 3 s of an H100."]}}